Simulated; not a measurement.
{"formula": "K2MnZr2S6", "space_group": "C2/m", "property": "refractive index and optical absorption", "method": {"name": "r²SCAN+rVV10 by independent particles, moved to HSE06's gap, without excitons, local fields, phonons or spin–orbit coupling", "program": "dft", "known_error": "We have no test on magnets, and in our tests on 54 other crystals with direct gaps over 1.2 eV, it missed the refractive index measured below the gap by 3% on average."}, "notes": ["In a magnet one shift for all transitions is crude, and those within an ion's own shell, which colour many such crystals, are missing.", "The onsets share the error of HSE06's gap. In our tests on eight chalcogenides of divalent manganese, HSE06 missed the measured gap by 0.3 eV on average, and was about 1 eV too narrow in the one oxide.", "The remaining notes are on the crystal's structure and ground state.", "Without a U, the gap in r²SCAN+rVV10 of a compound with moments on an open d shell can be several times too narrow.", "r²SCAN+rVV10 can choose the wrong magnetic order, or give one to a crystal that really has none."], "values": {"refractive_index_at_long_wavelengths": 2.41, "electronic_permittivity": 5.79, "refractive_index_at_589_nm": 2.69, "refractive_index_at_589_nm_by_polarisation": {"perpendicular to the ab plane": 2.33, "along a": 2.82, "along b": 2.88}, "birefringence_at_long_wavelengths": 0.297, "birefringence_at_589_nm": 0.551, "abbe_number": null, "onset_of_direct_absorption_at_1_per_μm_eV": 2.29, "onset_above_band_gap_eV": 0.15, "onset_of_direct_absorption_at_10_per_μm_eV": 2.61, "direct_absorption_at_589_nm_per_μm": 0, "efficiency_of_an_ideal_solar_cell_0.5_μm_thick_by_direct_absorption_percent": 15.7}, "structure": {"cell": {"a": 6.459, "b": 11.199, "c": 7.702, "beta": 105.88}, "sites": [["K", "4g", 0, 0.1642, 0], ["Mn", "2c", 0, 0, 0.5], ["Zr", "4h", 0, 0.3333, 0.5], ["S", "4i", 0.276, 0, 0.3071], ["S", "8j", 0.2324, 0.1689, 0.6929]], "relaxed_in": "r²SCAN+rVV10", "starting_structure": "a calculated one from the Alexandria database"}, "ground_state": {"method": "r²SCAN+rVV10", "program": "dft", "energy_above_hull_meV_per_atom": 0, "magnetic_order": "antiferromagnetic"}, "notes_on_the_results": {"notes": ["Every transition is moved up by 0.85 eV, which makes the least direct gap 2.14 eV, as in HSE06. That is also its band gap.", "The transition across r²SCAN+rVV10's least direct gap is forbidden or nearly so: its Kane energy 2|p|²/m is under 0.01 eV. The first transition at that point whose mean Kane energy is 1 eV or more lies 1.34 eV higher.", "Some polarisation reaches 1 per μm at 2.26 eV, and at 2.65 eV all of them do, a spread of 0.40 eV. The first polarisation lies at 25° from b and the last perpendicular to the ab plane, 87° apart.", "Up to 9 eV, the mean ε₂, smoothed by 0.1 eV, has peaks of 3.4 at 2.8 eV, 8.4 at 3.9 eV and 7.4 at 6.5 eV.", "The mean index rises by 0.3715 from 656 to 486 nm, for an Abbe number of 4.6, which doesn't count, since the crystal absorbs at or near those wavelengths.", "Sunlight (AM1.5G) offers 11.7 mA/cm² above the band gap of 2.14 eV, of which a film 500 nm thick on a mirror, with no reflection at its front, absorbs 9.3. With only the radiative loss of a perfect absorber with that gap, a film's efficiency would be 15.7%."]}, "run_times": {"this_property": ["HSE06 single point with band energies (22 atoms, 18 k-points, bands at 9 k-points, spin-polarised): 53 s on 32 vCPUs (Intel Xeon).", "r²SCAN+rVV10 single point with independent-particle optics (22 atoms, 90 k-points, 221 bands, k·p interpolation between the k-points, spin-polarised): 2.9 min on 16 vCPUs (Intel Xeon).", "r²SCAN+rVV10 single point with independent-particle optics (22 atoms, 90 k-points, 1 k-point for the optics, 63 empty bands, spin-polarised): 74 s on 16 vCPUs (Intel Xeon).", "Together these used 95 vCPU-minutes."]}}